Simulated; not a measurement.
{"formula": "Li5InCl8", "space_group": "F-43m", "property": "relaxed structure and formation energy", "method": {"name": "r²SCAN", "program": "dft", "known_error": "On oxides and halides in our tests, it missed measured formation enthalpies by 0.07 eV per atom and volumes by 1% on average. Its competing phases and elements may have used any of our builds. Put on one zero, their energies agreed within 0.13 meV per atom in nine of ten, but about one magnetic run in fifty ended in another state."}, "notes": ["A learned potential took the relaxation's first steps, and DFT finished it. No distortion of lower symmetry was looked for, except any that an order of spins or orbitals brings, so the crystal may be unstable against one.", "The hull is built from a list of measured and predicted phases of these elements, in the same method. Most of those were relaxed by a learned potential and then loosely by DFT, which in a few left the potential's cell as it was.", "A label such as Li1 counts that element's sites, in the structure's order.", "The formation energy is relative to bcc Li, tetragonal In and Cl₂ molecules.", "Our list of phases has no other structure of this formula, so none was compared.", "The gap of a halide in r²SCAN is typically 25 to 35% too narrow, by our tests."], "values": {"formation_energy_eV_per_atom": -1.832, "energy_above_hull_meV_per_atom": 47, "cohesive_energy_eV_per_atom": 3.31, "band_gap_eV": 3.04, "gap_is_direct": true, "least_direct_gap_eV": 3.04, "density_g_per_cm3": 2.45, "volume_Å3_per_atom": 20.94, "magnetic_order": "none", "dimensions_of_bonding": 3, "is_polar": false, "nearest_neighbours_Å": {"Li–Cl": 2.37, "In–Cl": 2.39}, "neighbours": {"Li1": "4 Cl at 2.37 Å [LiCl₄ tetrahedron]", "Li2": "6 Cl (3 at 2.41 and 3 at 2.77 Å) [LiCl₆ octahedron, uneven bonds, angles 80 to 96°]", "In": "4 Cl at 2.39 Å [InCl₄ tetrahedron]", "Cl1": "1 In at 2.39 Å and 3 Li at 2.77 Å", "Cl2": "4 Li (1 at 2.37 and 3 at 2.41 Å)"}, "shortest_distances_of_other_pairs_Å": {"Li–Li": 3.23}, "lowest_mixture_of_other_formulas": [{"formula": "LiCl", "space_group": "Fm-3m", "share_of_atoms": 0.714, "formation_energy_eV_per_atom": -2.071, "structure_is_from": "the Materials Project"}, {"formula": "InCl3", "space_group": "C2/m", "share_of_atoms": 0.286, "formation_energy_eV_per_atom": -1.399, "structure_is_by_analogy": true}], "energy_above_that_mixture_meV_per_atom": 47}, "structure": {"cell": {"a": 10.545}, "sites": [["Li", "4a", 0, 0, 0], ["Li", "16e", 0.6417, 0.6417, 0.6417], ["In", "4c", 0.25, 0.25, 0.25], ["Cl", "16e", 0.3811, 0.3811, 0.3811], ["Cl", "16e", 0.8701, 0.8701, 0.8701]], "relaxed_in": "r²SCAN", "before_relaxation": {"source": "a calculated one from the Alexandria database", "space_group": "F-43m", "cell": {"a": 10.682}, "sites": [["Li", "4a", 0, 0, 0], ["Li", "16e", 0.6427, 0.6427, 0.6427], ["In", "4c", 0.25, 0.25, 0.25], ["Cl", "16e", 0.3805, 0.3805, 0.3805], ["Cl", "16e", 0.8697, 0.8697, 0.8697]]}}, "notes_on_the_results": {"notes": ["Through its 4 Cl, Li1 shares corners with 12 Li (Li–Cl–Li 129°). Through its 6 Cl, Li2 shares edges with 6 Li, and corners with 3 Li (Li–Cl–Li 129°) and 3 In. Through its 4 Cl, In shares corners with 12 Li.", "No moments survive from a start with parallel spins.", "The band gap is direct, at Γ."]}, "run_times": {"relaxation_and_ground_state": ["The learned potential PET-MAD, first guess at the structure, which DFT may not use (14 atoms): 13 s on 4 vCPUs (Intel Xeon).", "r²SCAN single point (14 atoms, 3×3×3 k-mesh, spin-polarised): 11 s on 4 vCPUs (Intel Xeon).", "r²SCAN relaxation, 2 runs (14 atoms): 11 s (5×5×5 k-mesh, 2 steps) and 18 s (3×3×3 k-mesh, 6 steps) on 4 vCPUs (Intel Xeon).", "r²SCAN single point with band energies, 2 runs (14 atoms, 3×3×3 k-mesh): 8 s (bands at 2 k-points) and 16 s (bands at 20 k-points) on 4 vCPUs (Intel Xeon).", "Together these used 5.1 vCPU-minutes."]}}